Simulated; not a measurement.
{"formula": "C10H4Cl8N2Zn", "space_group": "P4_2nm", "property": "spin–orbit splittings at the band edges", "method": {"name": "r²SCAN with spin–orbit coupling", "program": "dft", "known_error": "In our tests on 11 semiconductors with no atom heavier than tellurium, r²SCAN's split-off energies were typically 5% under the measured ones (in Carrier and Wei, arXiv:cond-mat/0403409), while its gaps are usually too narrow, and its spin splittings have had only one test against measurement (Sakano et al., arXiv:1205.3005)."}, "notes": ["The bands, and so the gap, were made self-consistent with spin–orbit coupling, with no atom moved.", "Coordinates of k are in the reciprocal axes of the conventional cell.", "The remaining notes are on the crystal's structure and ground state.", "In a crystal of molecules, the gap in r²SCAN+rVV10 was typically 35 to 45% narrower than by G₀W₀ in our tests."], "structure": {"cell": {"a": 12.346, "c": 5.228}, "sites": [["Zn", "2a", 0, 0, 0.0014], ["C", "4c", 0.2004, 0.2004, 0.3691], ["C", "8d", 0.054, 0.1865, 0.6705], ["C", "8d", 0.1053, 0.2423, 0.4753], ["N", "4c", 0.0934, 0.0934, 0.7619], ["H", "8d", 0.0208, 0.7838, 0.7532], ["Cl", "4c", 0.2616, 0.2616, 0.1162], ["Cl", "4c", 0.3857, 0.3857, 0.6801], ["Cl", "8d", 0.0484, 0.3588, 0.3598]], "relaxed_in": "r²SCAN+rVV10", "starting_structure": "a measured one from the Crystallography Open Database"}, "values": {"r²SCAN_gap_without_the_coupling_eV": 3.56, "r²SCAN_gap_with_the_coupling_eV": 3.55, "valence_top_at": "near k = (0.08, 0, 0.5)", "conduction_bottom_at": "A", "valence_spin_splitting_meV": 0, "conduction_spin_splitting_meV": 0, "conduction_spin_splitting_coefficient_α_eV_Å": "under 0.05"}, "ground_state": {"method": "r²SCAN+rVV10", "program": "dft", "energy_above_hull_meV_per_atom": 176, "magnetic_order": "none"}, "notes_on_the_results": {"notes": ["Without the coupling, neither edge is a threefold level that lies clear of the other bands, so no split-off energy is given.", "Spins at the valence edge: the band's two branches lie within 1 meV of each other. At Z the level is fourfold, or nearly, so no one linear coefficient describes it.", "Spins at the conduction edge: the band's two branches lie within 1 meV of each other. Near A they have no splitting that is linear in k, or one with a coefficient under 0.05 eV Å."]}, "run_times": {"this_property": ["r²SCAN single point (50 atoms, 12 k-points): 31 s on 4 vCPUs (Intel Xeon).", "r²SCAN single point (50 atoms, 63 k-points): 20 s on 16 vCPUs (Intel Xeon).", "r²SCAN single point with band energies, 3 runs (50 atoms, 12 k-points): from 18 s (bands at 16 k-points) to 47 s (bands at 35 k-points) on 16 vCPUs, summing to 83 s.", "r²SCAN+SOC single point with band energies (50 atoms, 12 k-points, with a search for the band edges over many further k-points): 2.9 min on 16 vCPUs (Intel Xeon).", "Together these used 76 vCPU-minutes."]}}